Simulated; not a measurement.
{"formula": "NaBr2F8", "space_group": "I422", "property": "relaxed structure and formation energy", "method": {"name": "r²SCAN", "program": "dft", "known_error": "On oxides and halides in our tests, it missed measured formation enthalpies by 0.07 eV per atom and volumes by 1% on average. Its competing phases and elements may have used any of our builds. Put on one zero, their energies agreed within 0.13 meV per atom in nine of ten, but about one magnetic run in fifty ended in another state."}, "notes": ["A learned potential took the relaxation's first steps, and DFT finished it. No distortion of lower symmetry was looked for, except any that an order of spins or orbitals brings, so the crystal may be unstable against one.", "The hull is built from a list of measured and predicted phases of these elements, in the same method. Most of those were relaxed by a learned potential and then loosely by DFT, which in a few left the potential's cell as it was.", "The states at the Fermi level are averaged over about 0.1 eV.", "The formation energy is relative to bcc Na, solid Br₂ and F₂ molecules.", "Our list of phases has no other structure of this formula, so none was compared.", "Without a U, r²SCAN can turn an insulating oxide or halide with moments into a metal.", "r²SCAN can give a metal moments that are too large, or that the real one lacks, and can choose the wrong order."], "caution": "Some of these results are doubtful; see the notes after them.", "values": {"formation_energy_eV_per_atom": -1.277, "energy_above_hull_meV_per_atom": 76, "cohesive_energy_eV_per_atom": 2.26, "band_gap_eV": 0.0, "states_at_fermi_level_per_eV_per_atom": 0.98, "unenhanced_sommerfeld_coefficient_mJ_per_K2_per_mol_of_atoms": 2.31, "density_g_per_cm3": 3.19, "volume_Å3_per_atom": 15.82, "magnetic_order": "ferromagnetic", "kind_of_order_is_decided_in_this_method": false, "net_moment_μB_per_formula_unit": 1.0, "dimensions_of_bonding": 3, "is_polar": false, "nearest_neighbours_Å": {"Br–F": 1.88, "Na–F": 2.46}, "neighbours": {"Na": "8 F at 2.46 Å [NaF₈ square antiprism]", "Br": "4 F at 1.88 Å [BrF₄ square]", "F": "1 Br at 1.88 Å and 1 Na at 2.46 Å"}, "lowest_mixture_of_other_formulas": [{"formula": "NaBrF4", "space_group": "I4/mcm", "share_of_atoms": 0.545, "formation_energy_eV_per_atom": -1.676, "structure_is_from": "the Materials Project"}, {"formula": "BrF5", "space_group": "P-1", "share_of_atoms": 0.273, "formation_energy_eV_per_atom": -0.994, "structure_is_by_analogy": true}, {"formula": "BrF3", "space_group": "Cmc2_1", "share_of_atoms": 0.182, "formation_energy_eV_per_atom": -0.918, "structure_is_from": "the Materials Project"}], "energy_above_that_mixture_meV_per_atom": 76}, "structure": {"cell": {"a": 5.802, "c": 10.34}, "sites": [["Na", "2a", 0, 0, 0], ["Br", "4d", 0, 0.5, 0.25], ["F", "16k", 0.1533, 0.3285, 0.8774]], "relaxed_in": "r²SCAN", "before_relaxation": {"source": "a calculated one from the Alexandria database", "space_group": "I422", "cell": {"a": 5.941, "c": 10.668}, "sites": [["Na", "2a", 0, 0, 0], ["Br", "4d", 0, 0.5, 0.25], ["F", "16k", 0.1508, 0.3297, 0.8749]]}}, "notes_on_the_results": {"notes": ["Through its 8 F, Na shares corners with 8 Br. Through its 4 F, Br shares corners with 4 Na.", "The relaxed crystal is itself among the listed phases, one from Alexandria.", "The magnetic order is undecided, since a rougher run with opposed spins, which are slight within the atomic spheres, ended near or below parallel spins and wasn't followed up.", "Its Fermi level lies less than 0.1 eV above a gap of about 0.4 eV, with 1 electron between them for every 11 atoms, and less than 0.1 eV below a gap of about 3.6 eV, with 1 hole between them for every 11 atoms."]}, "run_times": {"relaxation_and_ground_state": ["The learned potential PET-MAD, first guess at the structure, which DFT may not use (11 atoms): 14 s on 4 vCPUs (Intel Xeon).", "r²SCAN single point, 9 runs: from 15 s (11 atoms, 5×5×5 k-mesh, light settings) to 34 s (11 atoms, 600 k-points) on 4 vCPUs (Intel Xeon), summing to 3.5 min.", "r²SCAN single point, 3 runs (spin-polarised): from 7 s (22 atoms, 64 k-points, light settings) to 28 s (11 atoms, 600 k-points) on 16 vCPUs, summing to 51 s.", "r²SCAN relaxation (11 atoms, 245 k-points, spin-polarised, 6 steps): 18 s on 16 vCPUs (Intel Xeon).", "r²SCAN single point with band energies, 2 runs (11 atoms, 600 k-points, spin-polarised): 18 s (bands at 3 k-points) and 36 s (bands at 114 k-points) on 16 vCPUs (Intel Xeon).", "Together these used 48 vCPU-minutes."]}}